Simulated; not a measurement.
{"step": "SiFI2* → SiI2* + F*", "face": "C54-TiSi₂(131)", "about": "Part of a network of reactions for the thermal atomic layer deposition of TiSi2 on itself. The slab was cut from the crystal at rev-vdW-DF2's lattice (a = 4.805, b = 8.267, c = 8.541 Å), and is 7.5 Å thick, with its lowest 50% of atoms held and Si and Ti outermost. In rev-vdW-DF2 its surface energy is 10% above that of the lowest face that was tried, (111), at chemical potentials midway between those of the film's equilibria with its two neighbouring solids. In rev-vdW-DF2's tests of this slab with Cl, CO and an adatom, a finer k-mesh than the energies' moved an energy of adsorption by up to 0.01 eV (0.8%), a wider cell (where the site was the same) by 0.008 eV (0.5%), and more held layers by 0.01 eV (0.7%), where the percentages are of those energies' mean size. By rev-vdW-DF2's static energies this ending would take up more Si even at the film's Si-poor limit, so a lone fragment here binds to a face that would probably be partly covered. The film is taken to be this form of the crystal, though it may grow in another, or be amorphous.", "method": "Plane-wave PAW DFT in our DFT code. rev-vdW-DF2 made the structures and vibrations, from starts that learned potentials proposed, and r²SCAN+rVV10, optB88-vdW and RPBE are single points on those structures. optB88-vdW is close kin to rev-vdW-DF2, so their agreement shows little, and RPBE has no dispersion, so it binds large fragments too weakly. A star marks what is adsorbed. Each fragment is alone in its cell on a clean face, where a film that grows is crowded and rough. Energies are electronic, with no zero-point energy unless they say so. The slab is Ti24Si48, with its lowest 36 atoms held, in a cell of 1.11 nm² by 25 Å, with a dipole correction. Its k-mesh is 2×2 shifted for structures and 3×3 shifted for energies, which are extrapolated from a Gaussian smearing of 0.2 eV. Each energy had a search for lower electronic states. rev-vdW-DF2's also tested for a magnet, and the other methods have spin only where it found one. Wavenumbers are with the slab held still, so by the reduced mass the stretch of a bond to one of its atoms is too low, by up to about half where that atom is much the lighter. Reactants and products are each at their lowest found, and apart, from runs that aren't among those timed here. Atoms count as bonded within 1.22 times the sum of their covalent radii plus 0.1 Å, and hollows of different stacking aren't told apart.", "search": "The learned potential PET-MAD began 18 scans and 40 guesses with the bonds half made, and refined the lowest, which it also tried at 24 other places. Another learned potential climbed from 32 copies of the lowest tops. A second search began from a low pose of SiFI2* that DFT had relaxed, and DFT also tried pulling that apart. DFT tried 1 of the lowest paths, and a lower one may exist. Moves between sites and conformers are taken to be faster than the step. One calculator jumped between all these structures, which is the likely cause of any warning on its trajectory's energy.", "known_errors": ["Against 15 barriers of small molecules on Ru, Rh, Ir and NiAl, derived from measurements (three are those of functionals that match molecular beams, one of them RPBE), the mean absolute error was 0.41 eV (46% of the mean size) in rev-vdW-DF2, 0.50 (55%) in r²SCAN+rVV10, 0.35 (39%) in optB88-vdW and 0.16 (18%) in RPBE. On average rev-vdW-DF2 put the 7 from the gas 0.56 eV (77%) too low, the 5 splittings on the surface 0.29 eV (31%) too low and the 3 recombinations 0.28 eV (22%) too high. In rev-vdW-DF2, 29 differences between them of over 0.2 eV (0.87 on average) were 58% off, and 86% had the right sign. So rev-vdW-DF2 missed our pass mark (0.2 eV and 25%, with differences under 50% off and 85% right in sign). RPBE met it. Trends between faces are barely tested. No measured case had a halogen, a precursor or a large ligand, or was on Mo or a silicide.", "A random 162 steps were searched again on PET-MAD alone, about three times as hard and from another seed. In rev-vdW-DF2 its top was over 0.1 eV lower (about 14% of a typical barrier) in 24, and that much higher in 11. Only 10 of the lower ones were converged saddles that lead to the products, and those were at most 0.5 eV lower.", "As a test of the program alone, VASP made r²SCAN+rVV10 single points on the same structures for 1099 steps of smaller fragments without spin. Its barriers differed from our DFT code's by a mean 0.004 eV (0.6% of their mean size), and by at most 0.03."], "outcome": "The top is a saddle that was converged on DFT's forces, with a negative curvature along its mode. DFT relaxations from its two sides gave the structures before and after it. Those could stop at 0.05 eV/Å, so either may be a shelf and no true minimum.", "top_above_the_reactants_eV": {"rev-vdW-DF2": 0.51, "r²SCAN+rVV10": 0.58, "optB88-vdW": 0.48, "RPBE": 0.4, "range": "0.18 eV, 37% of their mean size (0.10 eV without RPBE)"}, "reaction_energy_eV": {"rev-vdW-DF2": -0.04, "r²SCAN+rVV10": -0.05, "optB88-vdW": -0.11, "RPBE": -0.26, "range": "0.22 eV, 191% of their mean size (0.07 eV without RPBE)", "signs": "agree"}, "rates": {"about": "By transition-state theory, at kT/h over the highest in free energy of the top and the two sides, with no tunnelling, diffusion or count of equivalent paths. Where two fragments meet, a constant is per site, and is to be multiplied by both coverages. The adsorbate's atoms vibrate harmonically on a rigid slab, with imaginary modes and those under 50 cm⁻¹ raised to that, which understates the entropy of what is loosely bound.", "°C": [200, 300, 400], "forward": {"rev-vdW-DF2_zero_point_change_to_the_top_eV": -0.02, "rev-vdW-DF2_prefactor_over_the_top_at_300_°C_per_s": "3.4e+12", "log10_rate_constant_per_s": {"rev-vdW-DF2": [7.3, 8.3, 8.9], "r²SCAN+rVV10": [6.6, 7.6, 8.4], "optB88-vdW": [7.6, 8.4, 9.1], "RPBE": [8.5, 9.2, 9.7], "range": [1.9, 1.6, 1.3], "range_without_RPBE": [1.0, 0.8, 0.7]}}, "backward": {"rev-vdW-DF2_zero_point_change_to_the_top_eV": -0.01, "rev-vdW-DF2_prefactor_over_the_top_at_300_°C_per_s": "3.1e+12", "log10_rate_constant_per_s": {"rev-vdW-DF2": [6.8, 7.8, 8.5], "r²SCAN+rVV10": [5.9, 7.1, 7.9], "optB88-vdW": [6.3, 7.4, 8.2], "RPBE": [5.6, 6.9, 7.7], "range": [1.2, 0.9, 0.8], "range_without_RPBE": [0.9, 0.7, 0.6]}}}, "in_rev-vdW-DF2": {"apart": {"SiFI2*": "Si to 1 Si and 2 Ti; I to 1 Ti (×2)", "F*": "F to 1 Ti", "SiI2*": "Si to 1 Si and 1 Ti; I to 1 Ti"}, "along_the_path": {"before": {"eV_against_the_top_on_the_structures_mesh": -0.22, "parting_F1–Si2_Å": 1.78, "bonded": "F to 1 Ti; Si to 2 Ti; I to 1 Ti"}, "top": {"eV_against_the_top_on_the_structures_mesh": 0.0, "parting_F1–Si2_Å": 2.47, "bonded": "F to 1 Ti; Si to 1 Si and 2 Ti; I to 1 Ti"}, "after": {"eV_against_the_top_on_the_structures_mesh": -0.59, "parting_F1–Si2_Å": 4.13, "bonded": "F to 1 Ti; Si to 2 Si and 1 Ti; I to 1 Ti"}}, "at_the_top": {"bonds_to_the_slab_Å": {"F1–Ti(s)": [1.85], "Si2–Ti(s)": [2.47, 3.05], "Si2–Si(s)": [2.83], "I3–Ti(s)": [2.86]}, "own_bonds_Å": {"Si2–I3": 2.73, "Si2–I4": 2.48}, "bader_charge_e": -0.93, "bader_charges_e": {"F1": -0.7, "Si2": 0.57, "I3": -0.39, "I4": -0.41}, "work_function_eV": {"clean": 4.38, "with_it": 4.83}, "d_band_centre_of_the_bonded_atoms_when_clean_eV": 1.04, "largest_move_of_a_slab_atom_Å": 0.18, "wavenumbers_cm-1": "102i 22 32 44 62 86 95 126 160 207 378 494", "structure_Å": "F1 0.00 0.00 1.95; Si2 0.12 -2.46 1.72; I3 -2.47 -2.41 2.57; I4 1.26 -2.66 3.91; Ti(s) 0.03 0.13 0.10; Ti(s) 0.93 -2.82 -0.59; Si(s) -1.15 -4.22 -0.09; Ti(s) -3.60 -3.07 0.03"}}, "notes": ["Past the top further bonds part, to give SiI* + F* + I*, so the path doesn't end at the equation's products, and any backward rate follows only from detailed balance."], "run_times": ["a search for a fragment's poses with the learned potential PET-MAD (76 atoms): 377 s on 16 vCPUs (Intel Xeon).", "a search for a step's saddles with the learned potential PET-MAD, 2 runs (76 atoms): 1,059 to 1,573 s each on 16 vCPUs (Intel Xeon).", "rev-vdW-DF2 search for a saddle and its ends in our DFT code, with the learned potential PET-MAD choosing the steps, 3 runs (76 atoms): 378 to 1,486 s each on 16 vCPUs (AMD EPYC, Intel Xeon).", "rev-vdW-DF2 relaxation of a slab in our DFT code (72 atoms): 31 s on 16 vCPUs (AMD EPYC).", "rev-vdW-DF2 single point on a slab in our DFT code, with a search for lower electronic states, 3 runs (72 to 76 atoms): 14 to 344 s each on 16 vCPUs (AMD EPYC).", "r²SCAN+rVV10 single point on a slab in our DFT code, with a search for lower electronic states, 2 runs (72 to 76 atoms): 104 to 221 s each on 16 vCPUs (AMD EPYC, Intel Xeon).", "optB88-vdW single point on a slab in our DFT code, with a search for lower electronic states, 2 runs (72 to 76 atoms): 31 to 38 s each on 16 vCPUs (AMD EPYC).", "RPBE single point on a slab in our DFT code, with a search for lower electronic states, 2 runs (72 to 76 atoms): 31 to 40 s each on 16 vCPUs (AMD EPYC, Intel Xeon).", "searches for saddles and their ends with a learned potential, and not DFT (76 atoms): 26 s on one shared H100.", "rev-vdW-DF2 force constants of an adsorbate by finite differences in our DFT code (76 atoms): 233 s on 16 vCPUs (AMD EPYC)."]}